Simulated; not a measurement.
{"formula": "Bi3O2Se3", "space_group": "I4/mmm", "property": "Seebeck coefficient against doping and temperature", "of": {"carriers": "holes"}, "method": {"name": "Boltzmann equation at a constant relaxation time, on r²SCAN's bands with spin–orbit coupling and without rVV10", "program": "The DFT code and BoltzTraP2 26.3.1", "known_error": "In our tests on six undoped semimetals at 300 K, it had the wrong sign in four, and missed the measured coefficients by 9 to 177 μV/K. In later tests with the DFT code on ScAs and WSi₂, whose bands overlap by over 1 eV, it had the right signs, and missed their small coefficients by up to 7 μV/K. In our tests on 18 doped crystals with gaps under 1 eV in r²SCAN, it missed 76 measured coefficients by 24 μV/K in the median, and nine in ten by under 100. Our checks add no k-points between the lines that a note describes, so a value can occasionally be off by several times what they show, above all where many bands cross near an edge, as in a supercell."}, "notes": ["The undoped values hang on the gap, and the coefficient above all on the assumption that electrons and holes have the same relaxation time.", "Each mass is that of one parabolic band with as many holes and the same conductivity or Seebeck coefficient. Those are of the holes alone, and count the undoped crystal's own among them.", "While one sign of carrier conducts, the coefficient depends on how the relaxation time changes with energy, and not on its length. The second set of values has scattering in proportion to the density of states, which in doped crystals missed measurements by more, nearly always falling short, and sometimes had the wrong sign.", "Doping only moves the Fermi level in the static crystal's bands, which is crude at 10²¹ per cm³. Phonon drag and polarons are left out, and whether the crystal can be so doped or so heated isn't calculated.", "The remaining notes are on the crystal's structure and ground state.", "The ground state's two gaps alone don't show whether spin–orbit coupling has inverted the bands.", "Without spin–orbit coupling, the gap in r²SCAN+rVV10 of a compound of Pb, Bi or Po can be far wider than the real one, as it is in PbTe and Bi₂Te₃.", "With spin–orbit coupling a gap in r²SCAN+rVV10 is usually too narrow, unless the bands are inverted, so it needn't be nearer the real one than the gap without."], "caution": "Some of these results are doubtful; see the notes after them.", "values": {"net_doping_per_cm3": [1e+18, 1e+19, 1e+20, 1e+21], "seebeck_coefficient_microvolt_per_K": {"300 K": [-223, 152, 174, 74], "600 K": [-141, -122, 146, 111], "900 K": [-106, -100, 5, 133]}, "seebeck_coefficient_with_scattering_by_density_of_states_microvolt_per_K": {"300 K": [-317, -171, 110, 77], "600 K": [-184, -196, -146, 95], "900 K": [-135, -140, -162, 71]}, "seebeck_coefficient_by_axis_microvolt_per_K": {"a": {"300 K": [-223, 152, 174, 74], "600 K": [-142, -122, 146, 111], "900 K": [-106, -100, 5, 133]}, "c": {"300 K": [null, null, 295, 47], "600 K": [null, null, 334, 144], "900 K": [null, null, null, 186]}}, "conductivity_over_relaxation_time_1e18_per_ohm_m_s": {"300 K": [0.43, 0.37, 2.5, 24], "600 K": [3.7, 3.2, 3.1, 23], "900 K": [8.1, 7.8, 6.3, 23]}, "conductivity_over_relaxation_time_by_axis_1e18_per_ohm_m_s": {"a": {"300 K": [0.64, 0.56, 3.8, 36], "600 K": [5.5, 4.8, 4.7, 35], "900 K": [12, 12, 9.4, 34]}, "c": {"300 K": [null, null, 0.0035, 0.11], "600 K": [null, null, 0.008, 0.11], "900 K": [null, null, 0.014, 0.12]}}, "undoped_seebeck_coefficient_microvolt_per_K": {"300 K": -250, "600 K": -143, "900 K": -107}, "undoped_seebeck_coefficient_with_scattering_by_density_of_states_microvolt_per_K": {"300 K": -308, "600 K": -182, "900 K": -135}, "undoped_seebeck_coefficient_by_axis_microvolt_per_K": {"a": {"300 K": -250, "600 K": -143, "900 K": -107}, "c": {"300 K": null, "600 K": null, "900 K": null}}, "undoped_conductivity_over_relaxation_time_1e18_per_ohm_m_s": {"300 K": 0.51, "600 K": 3.7, "900 K": 8.2}, "undoped_conductivity_over_relaxation_time_by_axis_1e18_per_ohm_m_s": {"a": {"300 K": 0.76, "600 K": 5.6, "900 K": 12}, "c": {"300 K": null, "600 K": null, "900 K": null}}, "undoped_carriers_of_each_sign_per_cm3": {"300 K": 2.1e+18, "600 K": 1.9e+19, "900 K": 5.1e+19}, "fermi_level_below_the_valence_band_top_eV": {"300 K": [-0.09, -0.05, 0.02, 0.16], "600 K": [-0.12, -0.11, -0.03, 0.16], "900 K": [-0.15, -0.14, -0.08, 0.14]}, "conductivity_mass_in_electron_masses": {"300 K": [1.0, 1.0, 1.1, 1.2], "600 K": [1.2, 1.2, 1.2, 1.2], "900 K": [1.2, 1.2, 1.2, 1.2]}, "seebeck_mass_in_electron_masses": {"300 K": [1.6, 1.6, 1.7, 2.6], "600 K": [2.0, 2.0, 2.1, 2.1], "900 K": [2.0, 2.0, 2.0, 1.8]}, "highest_power_factor_over_relaxation_time_1e10_W_per_m_K2_s": {"300 K": 15, "600 K": 31, "900 K": 41}, "doping_at_that_power_factor_per_cm3": {"300 K": 7e+20, "600 K": 7e+20, "900 K": 1e+21}, "seebeck_coefficient_at_that_power_factor_microvolt_per_K": {"300 K": 94, "600 K": 139, "900 K": 133}, "with_a_coefficient_of_at_least_100_microvolt_per_K": {"highest_power_factor_over_relaxation_time_1e10_W_per_m_K2_s": {"300 K": 15}, "doping_at_that_power_factor_per_cm3": {"300 K": 6e+20}, "seebeck_coefficient_at_that_power_factor_microvolt_per_K": {"300 K": 101}}, "gap_of_these_bands_eV": 0.14}, "structure": {"cell": {"a": 4.017, "c": 44.73}, "sites": [["Bi", "4e", 0, 0, 0.0579], ["Bi", "4e", 0, 0, 0.2049], ["Bi", "4e", 0, 0, 0.3869], ["O", "8g", 0, 0.5, 0.0856], ["Se", "4e", 0, 0, 0.146], ["Se", "4e", 0, 0, 0.2825], ["Se", "4e", 0, 0, 0.4738]], "relaxed_in": "r²SCAN+rVV10", "starting_structure": "a calculated one, made by putting other elements into a structure from the Materials Project or the Crystallography Open Database and relaxing it with the learned potential PET-OMat"}, "ground_state": {"method": "r²SCAN+rVV10", "program": "dft", "energy_above_hull_meV_per_atom": 39, "magnetic_order": "none"}, "notes_on_the_results": {"notes": ["The undoped crystal's own electrons and holes change the coefficient by 10 μV/K or more up to 10¹⁹ per cm³ at 300 K, up to 10²⁰ at 600 K and up to 10²⁰ at 900 K, and the second set's often at heavier doping and lower temperature too. Those values, of which some even have their sign reversed, hang on the gap, and on giving electrons and holes the same relaxation time. r²SCAN usually makes a gap too narrow.", "The bands have a gap of 0.14 eV, against a gap of 0.61 eV without spin–orbit coupling. A narrow gap or an overlap can change much with the method, and these results with it.", "The sums count the calculated bands' states within 1.2 eV of the band edges, with BoltzTraP2's limit on the Fermi function's argument (fd._FD_XMAX) set to 60. For the second set, our script finds the mean squared velocity at each energy in bins of 0.005 meV, on up to eight randomly shifted k-meshes.", "BoltzTraP2 interpolated the bands from 1,133 k-points that symmetry leaves distinct, and misses further points near the edges by about 1 meV. The crystal's lattice planes lie up to 22.4 Å apart, so each k-point near a band edge was put on a line of 16 across the zone, at right angles to those planes. As a check, the sums were repeated with lines of half as many, and with a Fourier series that is smoother from one line to the next, and on a coarser mesh of the interpolated bands, each time with other random shifts. That changes the given tables of Seebeck coefficients and conductivities by 5% or less, with a coefficient's size taken as at least 86 μV/K and at most 500. Any that it changes by over 5%, or doesn't give, is null, as is an axis's coefficient wherever its conductivity is. So is any mass or power factor that rests on one, or itself changes by over 10%, or whose best doping isn't settled.", "The values without an axis are for grains of all orientations side by side. It can conduct under 5% as well along c as it does at best, so the coefficient there is of little use, and a few carriers of the other sign can set it.", "The highest power factor is sought among the dopings of 10¹⁷ to 10²¹ per cm³ that give the coefficient the carriers' own sign, and leave the Fermi level within 0.5 eV of the gap. At 900 K it is still rising at one of those limits. At 300 K its coefficient is under 100 μV/K in size, so the carriers' own conduction of heat would leave a poor thermoelectric."]}, "run_times": {"this_property": ["r²SCAN single point, 2 runs (16 atoms): 11 s (49 k-points) and 18 s (121 k-points) on 4 vCPUs (AMD EPYC).", "r²SCAN single point with band energies, 2 runs (16 atoms, 81 k-points): 10 s (bands at 40 k-points) and 11 s (bands at 61 k-points) on 16 vCPUs (AMD EPYC).", "r²SCAN single point with band energies, 4 runs (16 atoms, 81 k-points): from 19 s (bands at 26 k-points) to 23 s (bands at 20 k-points) on 4 vCPUs (AMD EPYC), summing to 87 s.", "r²SCAN+SOC single point with band energies (16 atoms, 49 k-points, bands at 21 k-points): 77 s on 4 vCPUs (Intel Xeon).", "r²SCAN+SOC single point with band energies, 3 runs (16 atoms, 49 k-points): from 35 s (bands at 68 k-points) to 52 s (bands at 132 k-points) on 16 vCPUs (AMD EPYC), summing to 2.3 min.", "r²SCAN+SOC single point with band energies, 5 runs (16 atoms, 49 k-points): from 1.9 min to 6.0 min (both of those: bands at 165 k-points) on 16 vCPUs (Intel Xeon), summing to 20 min.", "BoltzTraP2, band interpolation and Boltzmann transport, 4 runs (16 atoms, 12 bands): from 18 s (617 irreducible k-points) to 63 s (1,133 irreducible k-points) on 4 vCPUs (AMD EPYC), summing to 3.3 min.", "Together these used 6.4 vCPU-hours."]}}